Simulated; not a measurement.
{"molecule": "CdI", "what": "The cross section and rate for the ionisation of cadmium monoiodide by electrons, with its polarisability, in the gas", "formula": "CdI", "about": "Each species is calculated as one molecule in vacuum, in its lowest form found. Molecules are chosen to fill series, and some have never been made.", "series": ["The ions of MI, in the gas", "The ions of CdX, in the gas"], "method": {"structure": "The lowest form found of the neutral, a doublet, from starts that the learned potential OrbMol-v2 proposed. It was relaxed in ωB97X-D3(BJ), in PySCF.", "cross_section": "The binary-encounter-Bethe (BEB) model of Kim and Rudd (Phys. Rev. A 50, 3954), a formula with no fitted constant, on the binding and kinetic energies of Hartree–Fock orbitals from PySCF 2.15.1. Those are in def2-TZVP. The level with the largest share (97%) of the orbital that ωB97X-D3(BJ)'s ion lacks is moved to ωB97M-V's vertical ionisation energy, as is any that lies above that, and the others keep Hartree–Fock's energies, which are often too deep. The rates depend strongly on those levels, so they're rougher than the peak. It's the total over all the ions that a collision gives, but leaves out excitation followed by autoionisation. Orbitals of like energies are listed together. Atoms beyond Ne have that basis uncontracted, and SBKJC core potentials, after Huo and Kim (Chem. Phys. Lett. 319, 576). Ionisation from those cores is left out.", "on_G₀W₀'s_levels": "The same sum, on ωB97X-D3(BJ)'s orbitals in that basis, with their binding energies from PySCF's G₀W₀ (density-fitted, by analytic continuation), and with no level moved. Each estimates a band of the photoelectron spectrum, without spin–orbit coupling, though beyond about 20 eV a real band often breaks up into satellites. Levels that DFT puts deeper than 40 eV only keep DFT's energies, and are marked so. A level's make-up is Löwdin's, in the free atoms' orbitals. Each spin has levels of its own, which only roughly stand for the ion's multiplets.", "dipole_and_polarisability": "ωB97M-V without its VV10 term, in PySCF, with all electrons in x2c-TZVPPall and diffuse functions. The polarisability is the electronic part alone, from the dipole in small static fields."}, "checks_against_measurements": ["On 13 measured peak cross sections of main-group molecules (etchants, CO2 and halides of Si, Ga, Ge and Sn), BEB on Hartree–Fock's levels is off by a mean of 1.54 Å² (20.6%), and it misses the limits that were set beforehand (20% in values, 50% in their differences, and 85% of those with the right sign). Its mean signed error is -9.8%, and its largest is 3.71 Å². Its differences between related molecules are 38% off, and 10 of the 11 that are clearly not zero have the right sign. On those 13, BEB on G₀W₀'s levels is off by 22.7%, and misses the limits too. On 7 more (alcohols, oxides of nitrogen and C2H2), which are too few to judge, the two are off by 12.5% and 20.6%, or 16.1% and 19.5% with a rough value for SiMe4.", "The rates, and the cross sections away from the peak, aren't checked.", "On 240 measured photoelectron bands up to 20 eV, of 50 small closed-shell molecules with no metal (matched in order), G₀W₀ is off by a mean of 0.24 eV (1.6%) and at most 1.0 eV, which passes the limit of 3% that was set beforehand. On 58 measured first bands of closed shells, many with heavy atoms, G₀W₀ is off by a mean of 0.15 eV (1.3%) and at most 0.5 eV, which passes the limit of 3% that was set beforehand. Radicals' aren't checked.", "On 16 measured polarisabilities (of hydrides, halides, three metallocenes and OsO4), ωB97M-V is off by a mean of 0.31 Å³ (3.6%), which passes the limit of 6% that was set beforehand, as do its trends. It had no case like this one, so this counts as unchecked."], "vertical_ionisation_energy_eV": {"ωB97M-V": 8.05, "PBE0-D3(BJ)": 8.12, "r²SCAN-D4": 8.24, "B2GP-PLYP-D3(BJ)": 8.1, "CCSD(T)": 8.1}, "Hartree–Fock_orbitals_[binding_eV,kinetic_eV,electrons]": [[8.1, 13.6, 1, "moved to the ionisation energy"], [9.6, 13.1, 4], [10.7, 15.1, 1], [11.7, 14.9, 1], [21.2, 93.3, 2], [21.5, 107.6, 8], [23.6, 22.8, 2], [86.3, 82.2, 6], [130.7, 55.0, 2]], "BEB_cross_section_Å²": {"10 eV": 0.505, "12 eV": 1.87, "15 eV": 3.84, "20 eV": 6.04, "30 eV": 8.52, "50 eV": 9.96, "70 eV": 9.86, "100 eV": 9.16, "200 eV": 6.99, "500 eV": 4.08, "1000 eV": 2.49}, "its_peak": {"eV": 56, "Å²": 10.0}, "BEB_rate_coefficient_for_Maxwellian_electrons_m³_per_s": {"kT = 2 eV": {"value": 8.5e-16, "with_the_methods'_highest_and_lowest_ionisation_energies": [8.1e-16, 8.5e-16]}, "kT = 3 eV": {"value": 5.1e-15, "with_the_methods'_highest_and_lowest_ionisation_energies": [5e-15, 5.1e-15]}, "kT = 5 eV": {"value": 2.5e-14, "with_the_methods'_highest_and_lowest_ionisation_energies": [2.4e-14, 2.5e-14]}, "kT = 10 eV": {"value": 9.6e-14, "with_the_methods'_highest_and_lowest_ionisation_energies": [9.5e-14, 9.6e-14]}}, "on_G₀W₀'s_levels": {"G₀W₀_levels_[binding_eV,kinetic_eV,electrons,make-up]": [[8.1, 15.6, 1, "55% Cd 5s, 34% I 5p"], [9.4, 13.6, 4, "99% I 5p"], [10.6, 15.9, 1, "68% I 5p, 26% Cd 5s"], [11.4, 16.2, 1, "59% I 5p, 36% Cd 5s"], [18.5, 104.2, 6, "97% Cd 4d"], [18.7, 105.9, 4, "100% Cd 4d"], [20.5, 14.1, 2, "90% I 5s"], [75.2, 82.6, 6, "100% Cd 4p", "DFT's"], [115.5, 55.8, 2, "100% Cd 4s", "DFT's"]], "BEB_cross_section_Å²": {"10 eV": 0.587, "12 eV": 2.0, "15 eV": 3.98, "20 eV": 6.28, "30 eV": 9.17, "50 eV": 10.7, "70 eV": 10.7, "100 eV": 9.94, "200 eV": 7.61, "500 eV": 4.45, "1000 eV": 2.71}, "its_peak": {"eV": 56, "Å²": 10.8}, "BEB_rate_coefficient_for_Maxwellian_electrons_m³_per_s": {"kT = 2 eV": 8.9e-16, "kT = 3 eV": 5.4e-15, "kT = 5 eV": 2.6e-14, "kT = 10 eV": 1e-13}, "agreement": "Its first level, at 8.14 eV, is within 1% of ωB97M-V's vertical ionisation energy without its spin–orbit shift. Its peak is 8% above that on Hartree–Fock's levels, and its rate at kT = 3 eV is 5% above theirs."}, "in_ωB97M-V": {"dipole_moment_D": 2.96, "mean_polarisability_Å³": 12.2}, "atoms_in_ωB97X-D3(BJ)_Å": "Cd 0.000 0.000 0.000; I -2.610 -0.216 -0.408", "run_times": ["ωB97X-D3(BJ) relaxations of a neutral species, with its vibrations, and its single points in four functionals and with spin–orbit coupling, and its ions at that structure, its Hartree–Fock orbitals and its dipole in small fields, in PySCF (2 atoms): 204 s on 4 vCPUs (AMD EPYC).", "ωB97X-D3(BJ) single points of a neutral and its cation, with the neutral's Hartree–Fock orbitals and G0W0 levels, in PySCF (2 atoms): 23 s on 4 vCPUs (AMD EPYC)."]}